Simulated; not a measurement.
{"formula": "PuAuAs2", "space_group": "P4/nmm", "property": "Bader charges", "method": {"name": "r²SCAN, with Bader's analysis of the density", "program": "our DFT code", "known_error": "In our tests on over 100 crystals, our DFT code's and VASP's mean charges of an element differed by 0.01 e in the median, and by about 0.3 e at most, in perchlorates, where our DFT code's match a calculation with all the electrons."}, "notes": ["A Bader charge is not an oxidation state: in a salt it's usually smaller, and in an alloy it also counts how the atoms share the space.", "Our own script averages the atoms' charges, and gives any maximum of the density on a bond between two like atoms of a non-metal or metalloid to those atoms.", "Electrons between the atoms, as in an electride, count as an atom's unless the density has a maximum there.", "The values leave out spin–orbit coupling.", "The remaining notes are on the crystal's structure and ground state.", "A partly filled 5f shell has several states in r²SCAN, and a calculation can end in one that is up to 0.1 eV per atom above the lowest, with another gap and another ranking of the magnetic orders. In our tests, r²SCAN's volumes for metals with moments on plutonium ran from 6% too small to 10% too large.", "The ground state's moments on plutonium are the spins alone, without the orbital moments that spin–orbit coupling brings. The real moments on plutonium, and their order, may be quite different, and in many such metals they vanish.", "DFT can miss strong correlation in the 5f bands of plutonium, so the real states at the Fermi level may be quite different.", "r²SCAN can give a metal moments that are too large, or that the real one lacks, and can choose the wrong order."], "caution": "The crystal's structure or ground state is in some doubt; see the notes after the results.", "values": {"mean_charges_e": {"Pu": 1.5, "Au": -0.3, "As": -0.6}, "mean_basin_volumes_Å3": {"Pu": 19.7, "Au": 19.4, "As": 21.6}}, "structure": {"origin_choice": 2, "cell": {"a": 4.077, "c": 9.896}, "sites": [["Pu", "2c", 0.25, 0.25, 0.2704], ["Au", "2a", 0.75, 0.25, 0], ["As", "2b", 0.75, 0.25, 0.5], ["As", "2c", 0.25, 0.25, 0.8084]], "relaxed_in": "r²SCAN", "starting_structure": "a guess, made by putting other elements into another crystal's structure, and relaxing or resizing it with learned potentials"}, "ground_state": {"method": "r²SCAN", "program": "our DFT code", "energy_above_hull_meV_per_atom": 0, "magnetic_order": "antiferromagnetic"}, "notes_on_the_results": {"notes": ["The remaining notes are on the crystal's structure and ground state.", "Spin–orbit coupling takes the ground state's density of states at the Fermi level from 0.30 to 0.64 per eV per atom. So large a change may come from a sharp peak, and is then unreliable."]}, "run_times": {"this_property": ["Our DFT code, r²SCAN single point with Bader charges (16 atoms, 288 k-points, spin-polarised): 58 s on 16 vCPUs (Intel Xeon)."]}}